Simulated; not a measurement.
{"formula": "MnPd4", "space_group": "I4/m", "property": "magnetic ground state among collinear orders", "method": {"name": "r²SCAN", "program": "dft", "known_error": "On metals of V to Ni other than oxides and halides in our tests, it told rightly whether a magnet has a net moment or is an antiferromagnet in 82 of 96, made strong magnets' net moments 14% too large on average, and gave moments to 13 of 22 that have no magnetic order."}, "notes": ["The moments are spins alone, and a site's is that within a sphere whose radius is about 0.4 of its atom's shortest bond.", "r²SCAN can give a metal moments that are too large, or that the real one lacks, and can choose the wrong order."], "caution": "Some of these results are doubtful; see the notes after them.", "structure": {"cell": {"a": 6.155, "c": 3.932}, "sites": [["Mn", "2a", 0, 0, 0], ["Pd", "8h", 0.2009, 0.3988, 0]], "relaxed_in": "r²SCAN", "starting_structure": "a calculated one, made by putting other elements into a structure from the Materials Project or the Crystallography Open Database and relaxing it with the learned potential PET-OMat"}, "values": {"magnetic_order": "antiferromagnetic", "kind_of_order_is_decided_in_this_method": true, "net_moment_μB_per_formula_unit": 0.0, "site_moments_μB": {"Mn": [4.21, -4.21]}, "list_of_orders": [{"order": "the ground state's order (spins opposed in none of the Mn–Mn pairs at 3.94 Å, all at 4.78 Å and none at 6.16 Å)", "energy_meV_per_magnetic_atom": -41}, {"order": "spins opposed in all of the Mn–Mn pairs at 3.94 Å, half at 4.78 Å and all at 6.16 Å", "energy_meV_per_magnetic_atom": -39}, {"order": "spins opposed in all of the Mn–Mn pairs at 3.94 Å, half at 4.78 Å and none at 6.16 Å", "energy_meV_per_magnetic_atom": -38}, {"order": "spins opposed in all of the Mn–Mn pairs at 3.94 Å, half at 4.78 Å and half at 6.16 Å", "energy_meV_per_magnetic_atom": -38}, {"order": "parallel spins", "energy_meV_per_magnetic_atom": 0}]}, "ground_state": {"method": "r²SCAN", "program": "dft", "energy_above_hull_meV_per_atom": 9}, "notes_on_the_results": {"notes": ["By their coarse meshes of k-points, the list's energies can be several meV off.", "Spins are parallel out to 3.93 Å, and opposed in all of the Mn–Mn pairs at 4.78 Å and in none at 6.16 Å. The spins form alternating (100) layers, 3.1 Å apart.", "This is the lowest state found from six collinear starts. The list's distances and energies, per Mn, are from rougher runs with fewer k-points, on the structure relaxed from parallel spins. With the two compared states relaxed and with the full k-points, this state lies 38 meV per Mn below parallel spins. The list leaves out further states, from −35 up.", "By our own fit to the orders' energies, the Mn–Mn pairs at 3.94 Å favour opposed spins, yet this order has them parallel. So a non-collinear order, which this search leaves out, may be lower."]}}